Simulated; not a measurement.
{"formula": "CeAg3I2Br6", "space_group": "C2/m", "property": "relaxed structure and formation energy", "method": {"name": "r²SCAN+rVV10", "program": "dft", "known_error": "On compounds with a large volume per atom in our tests, it missed measured formation enthalpies by 0.06 eV per atom and volumes by 1.7% on average. Its competing phases and elements may have used any of our builds. Put on one zero, their energies agreed within 0.13 meV per atom in nine of ten, but about one magnetic run in fifty ended in another state."}, "notes": ["A learned potential took the relaxation's first steps, and DFT finished it. No distortion of lower symmetry was looked for, except any that an order of spins or orbitals brings, so the crystal may be unstable against one.", "The values with spin–orbit coupling rest on a further run, with no atom moved. All the others leave it out.", "The hull is built from a list of measured and predicted phases of these elements, in the same method. Most of those were relaxed by a learned potential and then loosely by DFT, which in a few left the potential's cell as it was.", "In our tests the cohesive energies of 22 transition metals missed by 0.4 eV per atom on average, and a compound carries its elements' errors in proportion.", "The states at the Fermi level are averaged over about 0.1 eV.", "A label such as Ag1 counts that element's sites, in the structure's order.", "The formation energy is relative to fcc Ag, fcc Ce, solid I₂ and solid Br₂.", "Our list of phases has no other structure of this formula, so none was compared.", "r²SCAN leaves the 4f electron of trivalent Ce at the Fermi level, which can make an insulator a metal. A partly filled 4f shell has several states in r²SCAN, and a calculation can end in one that is up to 0.1 eV per atom above the lowest."], "caution": "Some of these results are doubtful; see the notes after them.", "values": {"formation_energy_eV_per_atom": -0.89, "energy_above_hull_meV_per_atom": 56, "cohesive_energy_eV_per_atom": 3.03, "band_gap_eV": 0.0, "states_at_fermi_level_per_eV_per_atom": 0.62, "unenhanced_sommerfeld_coefficient_mJ_per_K2_per_mol_of_atoms": 1.47, "density_g_per_cm3": 5.43, "volume_Å3_per_atom": 30.5, "magnetic_order": "none", "formation_energy_with_spin_orbit_eV_per_atom": -0.89, "band_gap_with_spin_orbit_eV": 0.0, "states_at_fermi_level_with_spin_orbit_per_eV_per_atom": 0.62, "dimensions_of_bonding": 3, "is_polar": false, "nearest_neighbours_Å": {"Ag–I": 2.8, "Ce–Br": 2.8}, "neighbours": {"Ag1": "2 I at 2.80 Å and 4 Br at 2.88 Å [AgI₂Br₄ octahedron, angles 86 to 94°]", "Ag2": "2 I at 2.83 Å and 4 Br (2 at 2.89 and 2 at 2.90 Å) [AgI₂Br₄ octahedron]", "Ce": "6 Br (2 at 2.80 and 4 at 2.81 Å) [CeBr₆ octahedron]", "I": "3 Ag (1 at 2.80 and 2 at 2.83 Å)", "Br1": "1 Ce at 2.80 Å and 2 Ag at 2.89 Å", "Br2": "1 Ce at 2.81 Å and 2 Ag at 2.88 and 2.90 Å"}, "lowest_mixture_of_other_formulas": [{"formula": "AgBr", "space_group": "Fm-3m", "share_of_atoms": 0.5, "formation_energy_eV_per_atom": -0.436, "structure_is_from": "the Materials Project"}, {"formula": "CeBr3", "space_group": "P6_3/m", "share_of_atoms": 0.333, "formation_energy_eV_per_atom": -2.185, "structure_is_from": "the Materials Project"}, {"formula": "I2", "share_of_atoms": 0.167}], "energy_above_that_mixture_meV_per_atom": 56}, "structure": {"cell": {"a": 14.005, "b": 8.101, "c": 6.46, "beta": 92.81}, "sites": [["Ag", "2a", 0, 0, 0], ["Ag", "4f", 0.25, 0.25, 0.5], ["Ce", "2d", 0, 0.5, 0.5], ["I", "4i", 0.1732, 0, 0.2362], ["Br", "4i", 0.344, 0, 0.755], ["Br", "8j", 0.0839, 0.2502, 0.7502]], "relaxed_in": "r²SCAN+rVV10", "before_relaxation": {"source": "a calculated one from the Alexandria database", "space_group": "C2/m", "cell": {"a": 14.492, "b": 8.229, "c": 6.677, "beta": 95.52}, "sites": [["Ag", "2a", 0, 0, 0], ["Ag", "4f", 0.25, 0.25, 0.5], ["Ce", "2d", 0, 0.5, 0.5], ["I", "4i", 0.1721, 0, 0.2414], ["Br", "4i", 0.3432, 0, 0.7311], ["Br", "8j", 0.0809, 0.2556, 0.752]]}}, "notes_on_the_results": {"notes": ["Through its 2 I and 4 Br, Ag1 shares corners with 8 Ag (Ag–I/Br–Ag 128 to 132°) and 4 Ce. Through its 2 I and 4 Br, Ag2 shares edges with 2 Ag and 2 Ce, and corners with 4 Ag (Ag–I/Br–Ag 128 to 132°). Through its 6 Br, Ce shares edges with 4 Ag, and corners with 4 Ag.", "No lower state came from starting with parallel or opposed spins.", "By the formula's charges, there are holes on its Ag or its anions, which r²SCAN+rVV10 may spread too far. So the real crystal may have moments or a gap, as most other salts with such holes do in our calculations."]}, "run_times": {"relaxation_and_ground_state": ["The learned potential PET-MAD, first guess at the structure, which DFT may not use (12 atoms): 13 s on 4 vCPUs (AMD EPYC).", "r²SCAN+rVV10 single point, 5 runs (12 atoms): from 14 s (50 k-points, light settings) to 39 s (30 k-points, spin-polarised) on 4 vCPUs (Intel Xeon), summing to 1.7 min.", "r²SCAN+rVV10 single point, 13 runs: from 10 s (12 atoms, 48 k-points, spin-polarised, light settings) to 96 s (24 atoms, 25 k-points, spin-polarised, light settings) on 16 vCPUs, summing to 6.0 min.", "r²SCAN+rVV10 relaxation (12 atoms, 120 k-points, 7 steps): 30 s on 16 vCPUs (Intel Xeon).", "r²SCAN+rVV10 single point with band energies (12 atoms, 120 k-points, bands at 179 k-points): 37 s on 16 vCPUs (Intel Xeon).", "r²SCAN+rVV10 single point with density of states (12 atoms, 50 k-points, 400-point k-mesh for the density of states): 18 s on 16 vCPUs (Intel Xeon).", "r²SCAN+rVV10+SOC single point with density of states (12 atoms, 50 k-points, 400-point k-mesh for the density of states): 75 s on 16 vCPUs (Intel Xeon).", "Together these used 2.4 vCPU-hours."]}}